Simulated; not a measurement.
{"material": "amorphous HfSiO₄", "defect": "Sb in place of Si", "method": "These results are calculated by density functional theory, in the hybrid HSE06 unless a key names another functional. The film is modelled by 6 periodic cells, with no surface, which were chosen from 8 for a low energy, a wide gap and few dangling bonds. First the learned potential PET-MAD-S 1.6 quenched them from the melt at about 70 K/ps, with springs to keep hot anions from pairing. r²SCAN then aged each by keeping whichever of over 100 local disturbances lowered it, and r²SCAN+rVV10 relaxed it to zero stress. Plain r²SCAN then relaxed its atoms once more. Each site is a random Si atom of a cell. The film only relaxes about the defect, and isn't melted or annealed with it, so an impurity that was there during growth may be bonded otherwise. Our plane-wave PAW DFT code relaxed each charge at fixed volume and spin, first in r²SCAN (500 eV) from distorted starts and from the neighbouring charges' structures, and then in HSE06 (450 eV) from the best of those, at Γ. Spin–orbit coupling and zero-point motion are left out. Charged cells have Kumagai and Oba's correction, and vertical levels that of Gake et al., both in our own code, with the film's dielectric constants from perturbation theory in r²SCAN, at Γ in one to three of its cells.", "known_error": "In our tests, mostly on vacancies, H and main-group guests in oxides and nitrides, a site's thermodynamic level in HSE06 moved by 0.05 eV in VASP at the same structures (root mean square), by 0.2 in a cell four times as large, and by 0.2 with 60% more starts, which moved a mean of six sites by 0.1. Most hardly moved, and a few by 1 eV or more. Those starts moved HSE06's vertical levels by 0.4 eV, and formation energies in both HSE06 and r²SCAN by 0.2, apart from two sites in Si₃N₄. Where we compared them, HSE06's gaps of such cells lay from about 1.5 eV under measured ones (SiO₂ and AlN) to about 1 over (Nb₂O₅), so whether a level near an edge is in a real film's gap isn't settled.", "check_against_measurements": "In HSE06, eleven vertical levels in amorphous oxides were 0.9 eV from measured absorption, photoemission and detrapping energies (root mean square), which misses our bar of 0.6, though an absorption also has the attraction that these leave out. The error in a change was 1.2 eV, against 2.1 for predicting none. HSE06's thermodynamic levels in two silicate glasses failed against redox potentials in melts: under 80% of pairs were in order, and changes were worse than predicting none. A melt compensates each charge and these cells don't, and the errors follow the defect's charge, by about 1 eV for each unit.", "definitions": "A level is the Fermi level at which two relaxed charges are equal in energy, whatever barrier lies between them. A vertical level keeps the atoms of its first charge, and has no attraction between electron and hole. Each method's edges are its own highest filled and lowest empty levels of the same cell with nothing added. They can be tail states, and they and the film's own traps can lie on the miscoordinated atoms that a fast quench leaves. U is the level at which a charge gains an electron less that at which it loses one. It is given only at sites where every carrier is on or beside the defect, and the spin on the Sb changes in both steps with no bond between anions made or broken, so its mean needn't be the difference of the mean levels. A carrier counts as spread if under about half of it lies in a sphere of 15 atoms' volume. So small a cell can't hold a shallow, hydrogen-like state. A state with no unpaired electron is spin-restricted. Each method has its own state of each charge, which is the lowest that it found, except that one with a spread carrier has to be 0.7 eV lower to count, and one with a carrier trapped elsewhere 0.5 eV. Charges that weren't tried can be lower, as the film itself can trap further carriers. A bond is any contact within 0.45 Å of the covalent radii's sum that no third atom bridges at over 80°. Formation energies have the Fermi level at the method's own valence edge, and exchange atoms with rhombohedral Sb and Si. They leave out what the glass itself gained, where undoing the defect shows a gain. If the Sb held all the change, its formal valence would be the charge plus 4. An atom's spin or share is that in its Voronoi cell.", "charges_tried": ["+1", "0", "−1"], "site": "6 of 6", "place_angstrom": [9.26, 7.24, 7.6], "bonds_of_the_Si_that_was_there_in_r2scan": "O at 1.60, O at 1.62, O at 1.62, O at 1.62 Å", "the_host_cells_atoms_by_number_of_bonds_in_r2scan": {"Hf": {"5": 3, "6": 12, "7": 3}, "O": {"2": 36, "3": 36}, "Si": {"4": 18}}, "structure_before_relaxing_made_from_the_r2scan_host": {"lattice_angstrom": [[11.503, -0.005, 0.246], [-0.005, 11.708, -0.087], [0.246, -0.087, 11.244]], "positions_angstrom": {"Hf1": [4.73, 9.12, 5.4], "Hf2": [11.22, 11.03, 1.56], "Hf3": [3.26, 10.63, 8.06], "Hf4": [6.1, 2.56, 10.02], "Hf5": [11.15, 4.14, 5.41], "Hf6": [0.31, 0.24, 9.45], "Hf7": [7.0, 9.18, 3.42], "Hf8": [7.96, 3.81, 1.02], "Hf9": [5.01, 0.48, 4.88], "Hf10": [8.44, 10.36, 5.98], "Hf11": [10.75, 2.57, 1.66], "Hf12": [3.76, 6.9, 3.51], "Hf13": [0.2, 5.58, 2.58], "Hf14": [6.19, 4.19, 4.73], "Hf15": [1.15, 3.53, 7.86], "Hf16": [9.31, 4.44, 9.1], "Hf17": [8.78, 1.14, 3.91], "Hf18": [2.84, 3.65, 4.81], "O19": [5.08, 11.12, 8.54], "O20": [7.39, 2.62, 5.31], "O21": [8.07, 10.08, 10.47], "O22": [9.92, 3.2, 11.4], "O23": [4.56, 1.51, 2.3], "O24": [4.51, 2.45, 4.93], "O25": [8.38, 10.76, 4.04], "O26": [1.13, 10.72, 4.95], "O27": [1.14, 11.14, 7.56], "O28": [5.47, 7.88, 3.83], "O29": [8.85, 7.53, 6.06], "O30": [4.18, 7.17, 1.52], "O31": [2.45, 2.82, 10.64], "O32": [10.13, 10.99, 9.15], "O33": [10.37, 10.15, 6.42], "O34": [10.85, 6.95, 7.58], "O35": [1.98, 6.53, 2.33], "O36": [0.61, 4.25, 0.92], "O37": [5.68, 4.45, 6.58], "O38": [0.27, 2.0, 8.65], "O39": [9.81, 2.66, 5.28], "O40": [4.0, 8.75, 7.37], "O41": [4.64, 1.43, 10.72], "O42": [2.02, 6.72, 7.61], "O43": [6.63, 2.12, 0.71], "O44": [2.31, 2.56, 3.18], "O45": [0.53, 8.11, 9.31], "O46": [8.84, 2.58, 2.45], "O47": [6.76, 9.24, 5.72], "O48": [8.51, 5.93, 8.13], "O49": [2.34, 0.88, 1.07], "O50": [6.34, 3.58, 2.67], "O51": [1.36, 5.11, 4.4], "O52": [9.48, 10.23, 1.32], "O53": [10.56, 0.79, 2.93], "O54": [6.78, 1.02, 3.3], "O55": [6.97, 9.44, 1.51], "O56": [10.72, 6.71, 1.57], "O57": [3.85, 10.98, 6.02], "O58": [3.78, 7.14, 5.62], "O59": [7.65, 5.52, 4.67], "O60": [10.01, 5.72, 10.44], "O61": [7.64, 3.94, 10.27], "O62": [2.98, 5.41, 11.24], "O63": [4.44, 6.16, 8.07], "O64": [8.8, 0.68, 6.1], "O65": [1.87, 8.01, 0.22], "O66": [6.29, 0.24, 6.39], "O67": [1.07, 8.8, 6.71], "O68": [2.98, 0.01, 3.55], "O69": [2.47, 0.39, 9.62], "O70": [3.12, 4.03, 7.05], "O71": [11.27, 0.98, 0.4], "O72": [0.74, 10.19, 10.8], "O73": [3.01, 9.03, 3.99], "O74": [6.84, 1.36, 8.74], "O75": [4.89, 3.74, 9.03], "O76": [7.73, 10.74, 7.99], "O77": [4.26, 5.01, 4.05], "O78": [1.16, 2.95, 5.82], "O79": [8.34, 5.67, 1.42], "O80": [8.46, 7.83, 3.58], "O81": [10.28, 5.95, 4.47], "O82": [1.17, 4.69, 9.47], "O83": [10.96, 4.36, 7.49], "O84": [5.42, 10.47, 3.91], "O85": [8.8, 7.98, 0.19], "O86": [8.98, 8.61, 8.41], "O87": [11.08, 3.72, 3.33], "O88": [8.7, 2.96, 7.78], "O89": [1.09, 10.15, 2.43], "O90": [2.82, 9.36, 9.46], "Si91": [2.98, 1.28, 2.51], "Si92": [8.6, 2.3, 6.36], "Si93": [3.53, 7.18, 7.22], "Si94": [1.56, 8.88, 10.3], "Si95": [0.46, 10.25, 6.33], "Si96": [6.07, 2.03, 2.23], "Si97": [6.41, 0.03, 7.99], "Si98": [2.75, 6.85, 0.89], "Si99": [3.07, 1.34, 10.81], "Si100": [0.71, 7.64, 7.78], "Si101": [1.84, 4.31, 10.87], "Si102": [9.43, 6.55, 0.59], "Si103": [4.55, 4.57, 7.71], "Si104": [8.79, 6.67, 4.64], "Si105": [8.82, 10.08, 9.07], "Si106": [8.27, 9.43, 0.6], "Si107": [2.06, 10.32, 3.7], "Sb108": [9.26, 7.24, 7.6]}}, "gap_in_hse06_ev": 5.85, "gap_in_r2scan_ev": 4.68, "levels": [{"charges": "+1/0", "above_valence_edge_in_hse06_ev": 2.91, "below_conduction_edge_in_hse06_ev": 2.95, "above_valence_edge_in_r2scan_ev": 2.02}, {"charges": "0/−1", "above_valence_edge_in_hse06_ev": 2.24, "below_conduction_edge_in_hse06_ev": 3.62, "above_valence_edge_in_r2scan_ev": 1.48}, {"charges": "+1/−1", "above_valence_edge_in_hse06_ev": 2.57, "below_conduction_edge_in_hse06_ev": 3.28, "above_valence_edge_in_r2scan_ev": 1.75}], "vertical_levels": [{"from_charge": "+1", "to_charge": "0", "above_valence_edge_in_hse06_ev": 5.28, "below_conduction_edge_in_hse06_ev": 0.57}, {"from_charge": "0", "to_charge": "+1", "above_valence_edge_in_hse06_ev": 0.72, "below_conduction_edge_in_hse06_ev": 5.14}, {"from_charge": "0", "to_charge": "−1", "above_valence_edge_in_hse06_ev": 4.13, "below_conduction_edge_in_hse06_ev": 1.73}, {"from_charge": "−1", "to_charge": "0", "above_valence_edge_in_hse06_ev": 0.65, "below_conduction_edge_in_hse06_ev": 5.2}], "u_by_charge_in_hse06_ev": {"0": -0.67}, "states_in_hse06": [{"charge": "+1", "unpaired_electrons": 0, "lowest_of_the_charges_tried_at_fermi_levels": "below 2.57 eV", "formation_energy_in_r2scan_ev": 3.88, "correction_included_in_hse06_ev": 0.3, "bonds_of_the_added_Sb": "O at 1.85, O at 1.88, O at 1.88, O at 1.93, O at 2.15 Å", "unpaired_electrons_tried_in_either_method": [0], "starts": {"HSE06": 1, "r²SCAN": 7}, "largest_force_ev_per_angstrom": 0.039, "relaxed_positions_of_atoms_that_moved_over_0.15_angstrom": {"Hf16": [9.65, 3.88, 9.24], "O20": [7.51, 2.59, 5.39], "O21": [8.0, 10.21, 10.54], "O22": [10.01, 3.4, 11.37], "O27": [1.04, 11.29, 7.5], "O29": [8.79, 7.32, 6.29], "O31": [2.42, 2.94, 10.37], "O34": [11.11, 6.93, 7.54], "O38": [0.0, 2.16, 8.8], "O42": [2.2, 6.8, 7.78], "O48": [8.55, 5.16, 8.02], "O49": [2.29, 1.1, 1.02], "O55": [6.99, 9.29, 1.52], "O56": [10.63, 6.42, 1.35], "O60": [9.81, 6.0, 10.0], "O61": [7.8, 3.66, 10.23], "O62": [2.83, 5.53, 11.15], "O63": [4.63, 6.22, 8.03], "O65": [1.91, 8.16, 0.28], "O67": [1.23, 8.94, 6.88], "O69": [2.38, 0.5, 9.56], "O74": [6.77, 1.37, 8.59], "O75": [5.0, 3.85, 9.12], "O78": [1.27, 2.93, 5.93], "O79": [8.16, 5.74, 1.03], "O80": [8.54, 7.83, 3.8], "O82": [0.89, 4.72, 9.53], "O85": [8.96, 8.13, 0.16], "O86": [8.9, 8.59, 8.65], "O88": [8.97, 2.58, 7.89], "Si92": [8.75, 2.18, 6.39], "Si99": [3.02, 1.45, 10.73], "Si100": [0.88, 7.7, 7.87], "Si102": [9.36, 6.59, 0.35], "Si104": [8.82, 6.6, 4.8], "Sb108": [9.31, 6.84, 8.09]}}, {"charge": "0", "unpaired_electrons": 1, "carriers": "on or beside the defect", "formation_energy_in_r2scan_ev": 5.89, "bonds_of_the_added_Sb": "O at 1.91, O at 1.92, O at 1.94, O at 2.12 Å", "atoms_with_most_spin": [{"atom": "Sb108", "spin": 0.41}, {"atom": "O48", "spin": 0.26, "from_the_added_atom_angstrom": 1.9, "bonds": "Sb at 1.91, Hf at 2.04 Å"}, {"atom": "O86", "spin": 0.16, "from_the_added_atom_angstrom": 2.1, "bonds": "Si at 1.62, Sb at 2.12, Hf at 2.34 Å"}], "unpaired_electrons_tried_in_either_method": [1], "starts": {"HSE06": 1, "r²SCAN": 13}, "largest_force_ev_per_angstrom": 0.026, "relaxed_positions_of_atoms_that_moved_over_0.15_angstrom": {"Hf9": [4.97, 0.45, 4.72], "Hf10": [8.42, 10.29, 6.14], "Hf16": [9.68, 3.96, 9.26], "O19": [4.97, 11.31, 8.42], "O20": [7.5, 2.65, 5.46], "O29": [8.72, 7.32, 6.13], "O31": [2.45, 2.95, 10.39], "O32": [10.0, 11.23, 9.25], "O33": [10.4, 10.22, 6.26], "O38": [0.11, 2.16, 8.8], "O39": [9.93, 2.56, 5.34], "O48": [8.62, 5.09, 7.93], "O49": [2.34, 1.09, 0.99], "O56": [10.65, 6.47, 1.43], "O59": [7.69, 5.41, 4.56], "O60": [9.83, 5.79, 10.19], "O61": [7.8, 3.72, 10.27], "O62": [2.84, 5.52, 11.16], "O63": [4.49, 6.32, 8.02], "O66": [6.24, 0.22, 6.22], "O74": [6.51, 1.71, 8.38], "O75": [4.96, 4.05, 9.17], "O76": [7.62, 11.09, 8.05], "O78": [1.3, 2.92, 5.91], "O79": [8.19, 5.67, 1.22], "O82": [0.92, 4.72, 9.52], "O83": [11.12, 4.31, 7.49], "O86": [8.9, 9.09, 8.09], "O88": [9.01, 2.54, 7.94], "Si92": [8.74, 2.2, 6.43], "Si97": [6.25, 0.25, 7.83], "Si99": [3.06, 1.47, 10.71], "Si102": [9.36, 6.5, 0.43], "Si103": [4.62, 4.71, 7.76], "Si105": [8.68, 10.35, 9.08], "Sb108": [8.97, 6.97, 8.02]}}, {"charge": "−1", "unpaired_electrons": 0, "carriers": "on or beside the defect", "lowest_of_the_charges_tried_at_fermi_levels": "above 2.57 eV", "formation_energy_in_r2scan_ev": 7.37, "correction_included_in_hse06_ev": 0.0, "bonds_of_the_added_Sb": "O at 1.97, O at 1.98, O at 2.00, O at 2.31 Å", "unpaired_electrons_tried_in_either_method": [0, 2], "starts": {"HSE06": 1, "r²SCAN": 28}, "largest_force_ev_per_angstrom": 0.037, "relaxed_positions_of_atoms_that_moved_over_0.15_angstrom": {"Hf4": [5.97, 2.76, 10.11], "Hf10": [8.51, 10.28, 6.17], "Hf16": [9.37, 4.16, 9.06], "Hf17": [8.9, 0.93, 3.91], "O20": [7.35, 2.92, 5.73], "O23": [4.62, 1.47, 2.45], "O25": [8.47, 10.61, 4.08], "O26": [1.35, 10.61, 5.03], "O27": [1.13, 10.99, 7.62], "O32": [9.98, 11.5, 9.34], "O33": [10.46, 10.78, 6.13], "O34": [10.51, 6.83, 7.97], "O37": [5.54, 4.82, 6.6], "O38": [0.46, 2.03, 8.62], "O39": [9.78, 2.49, 5.27], "O40": [3.6, 8.8, 7.24], "O42": [1.68, 6.72, 7.31], "O45": [0.66, 8.18, 9.2], "O46": [8.87, 2.38, 2.4], "O47": [6.71, 9.32, 5.86], "O48": [8.37, 5.19, 7.83], "O53": [10.68, 0.71, 2.92], "O54": [6.84, 1.06, 3.45], "O56": [10.65, 6.6, 1.47], "O60": [9.79, 5.67, 10.35], "O63": [4.07, 6.31, 8.12], "O64": [8.48, 0.63, 5.96], "O66": [6.04, 0.57, 6.45], "O67": [0.44, 8.74, 6.58], "O74": [6.6, 1.64, 8.73], "O75": [4.81, 3.97, 9.08], "O76": [7.65, 11.11, 8.02], "O86": [9.25, 9.37, 7.98], "O88": [9.02, 2.48, 7.92], "O90": [2.98, 9.44, 9.58], "Si93": [3.22, 7.21, 7.1], "Si97": [6.27, 0.28, 7.99], "Si100": [0.37, 7.61, 7.72], "Si103": [4.43, 4.76, 7.74], "Si105": [8.8, 10.49, 9.04], "Sb108": [8.57, 7.15, 7.98]}}]}